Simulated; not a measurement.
{"formula": "Ag2Mo2O7", "space_group": "P-1", "property": "Bader charges", "method": {"name": "r²SCAN, with Bader's analysis of the density", "program": "our DFT code", "known_error": "In our tests on over 100 crystals, our DFT code's and VASP's mean charges of an element differed by 0.01 e in the median, and by about 0.3 e at most, in perchlorates, where our DFT code's match a calculation with all the electrons."}, "notes": ["Sites are numbered by element in the order of the structure's list, and are given only where an element's atoms differ by 0.05 e or more.", "A Bader charge is not an oxidation state: in a salt it's usually smaller, and in an alloy it also counts how the atoms share the space.", "Our own script averages the atoms' charges, and gives any maximum of the density on a bond between two like atoms of a non-metal or metalloid to those atoms.", "The remaining notes are on the crystal's structure and ground state.", "A crystal with this formula and space group has been made, but this one began from another, predicted structure, and needn't have the same arrangement of atoms.", "r²SCAN puts Cu's and Ag's filled d levels too high, so such a compound's gap is typically 0.8 to 1.5 eV too narrow, and can close."], "caution": "The crystal's structure or ground state is in some doubt; see the notes after the results.", "values": {"mean_charges_e": {"Ag": 0.77, "Mo": 2.77, "O": -1.01}, "charges_of_unlike_sites_e": {"Ag1": 0.75, "Ag2": 0.8, "O1": -1.17, "O2": -1.06, "O3": -0.96, "O4": -0.92, "O5": -0.85, "O6": -1.16, "O7": -0.97}, "mean_basin_volumes_Å3": {"Ag": 18.4, "Mo": 9.2, "O": 13.3}}, "structure": {"cell": {"a": 6.016, "b": 7.688, "c": 7.332, "alpha": 117.72, "beta": 94.44, "gamma": 93.9}, "sites": [["Ag", "2i", 0.093, 0.1997, 0.1991], ["Ag", "2i", 0.3735, 0.9943, 0.7866], ["Mo", "2i", 0.1076, 0.731, 0.2362], ["Mo", "2i", 0.3607, 0.5126, 0.7965], ["O", "2i", 0.0642, 0.5806, 0.8801], ["O", "2i", 0.1913, 0.2478, 0.7846], ["O", "2i", 0.2166, 0.95, 0.2385], ["O", "2i", 0.1646, 0.771, 0.4887], ["O", "2i", 0.312, 0.4059, 0.5332], ["O", "2i", 0.38, 0.5897, 0.1437], ["O", "2i", 0.4838, 0.7551, 0.8736]], "relaxed_in": "r²SCAN", "starting_structure": "a calculated one from the Alexandria database"}, "ground_state": {"method": "r²SCAN", "program": "our DFT code", "energy_above_hull_meV_per_atom": 0, "magnetic_order": "none"}, "notes_on_the_results": {"notes": ["The remaining notes are on the crystal's structure and ground state.", "The crystal's relaxation moved far from the starting structure."]}, "run_times": {"this_property": ["Our DFT code, r²SCAN single point with Bader charges (22 atoms, 140 k-points): 20 s on 16 vCPUs (AMD EPYC)."]}}